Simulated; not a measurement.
{"formula": "Sr2MgZrS5", "space_group": "Cmc2_1", "property": "elastic stiffness", "method": {"name": "r²SCAN, from the stresses under strains of about 1% with the atoms relaxed, at 0 K", "program": "dft", "known_error": "In our tests of r²SCAN on semiconductors and insulators without moments, the bulk modulus was typically 6% from the measured one (167 crystals), and the shear modulus 4%, mostly too high (57)."}, "notes": ["The constants are the independent ones, in Voigt's notation, with x along a and y in the plane of a and b.", "The first three moduli are a polycrystal's, as Hill's means of Reuss's and Voigt's bounds, and they give the sound speeds and the Debye temperature. The hydrostatic bulk modulus is a single crystal's, in the limit of zero pressure. The minimum conductivity is Cahill's estimate of what vibrations alone would carry in the same solid fully disordered, at high temperature, and isn't the crystal's.", "An elastically stable crystal can still have unstable vibrations.", "The remaining notes are on the crystal's structure and ground state.", "The gap in r²SCAN is typically 20 to 30% too narrow, by our tests."], "structure": {"cell": {"a": 3.95, "b": 16.83, "c": 12.851}, "sites": [["Sr", "4a", 0, 0.0946, 0], ["Sr", "4a", 0, 0.1305, 0.3636], ["Mg", "4a", 0, 0.4486, 0.219], ["Zr", "4a", 0, 0.2196, 0.6451], ["S", "4a", 0, 0.0668, 0.6127], ["S", "4a", 0, 0.2731, 0.0075], ["S", "4a", 0, 0.3004, 0.2752], ["S", "4a", 0, 0.3667, 0.6712], ["S", "4a", 0, 0.4986, 0.8897]], "relaxed_in": "r²SCAN", "starting_structure": "a calculated one from the Alexandria database"}, "values": {"bulk_modulus_GPa": 38.8, "shear_modulus_GPa": 25.2, "young_modulus_GPa": 62.1, "poisson_ratio": 0.23, "elastically_stable": true, "elastic_constants_GPa": {"C11": 110, "C12": 22.1, "C13": 23.4, "C22": 65.7, "C23": 26.1, "C33": 46.7, "C44": 27.5, "C55": 23.2, "C66": 32.3}, "density_g_per_cm3": 3.51, "hydrostatic_bulk_modulus_GPa": 37.0, "bulk_modulus_bounds_GPa": [37.0, 40.6], "shear_modulus_bounds_GPa": [23.7, 26.7], "universal_anisotropy_index": 0.73, "bulk_over_shear_modulus": 1.54, "young_moduli_along_x_y_z_GPa": [96.9, 50.3, 34.3], "linear_compressibilities_along_x_y_z_per_TPa": [4.35, 7.86, 14.8], "longitudinal_sound_speed_km_per_s": 4.54, "transverse_sound_speed_km_per_s": 2.68, "mean_sound_speed_km_per_s": 2.97, "debye_temperature_K": 308, "minimum_lattice_thermal_conductivity_W_per_m_K": 0.67}, "ground_state": {"method": "r²SCAN", "program": "dft", "energy_above_hull_meV_per_atom": 36, "magnetic_order": "none"}, "run_times": {"this_property": ["r²SCAN relaxation in a fixed cell for the elastic constants, 7 runs (18 atoms, 81 k-points): from 25 s (4 steps) to 55 s (7 steps) on 16 vCPUs (AMD EPYC), summing to 4.7 min."]}}